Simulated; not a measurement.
{"formula": "RbBePO4", "space_group": "Pna2_1", "property": "spin–orbit splittings at the band edges", "method": {"name": "r²SCAN with spin–orbit coupling", "program": "dft", "known_error": "In our tests on 11 semiconductors with no atom heavier than tellurium, r²SCAN's split-off energies were typically 5% under the measured ones (in Carrier and Wei, arXiv:cond-mat/0403409), while its gaps are usually too narrow, and its spin splittings have had only one test against measurement (Sakano et al., arXiv:1205.3005)."}, "notes": ["The bands, and so the gap, were made self-consistent with spin–orbit coupling, with no atom moved.", "The remaining notes are on the crystal's structure and ground state.", "The gap in r²SCAN is typically 20 to 30% too narrow, by our tests."], "values": {"r²SCAN_gap_without_the_coupling_eV": 5.96, "r²SCAN_gap_with_the_coupling_eV": 5.96, "valence_top_at": "Γ", "conduction_bottom_at": "Γ", "valence_spin_splitting_meV": 0, "valence_spin_splitting_coefficient_α_eV_Å": "under 0.05", "conduction_spin_splitting_meV": 0, "conduction_spin_splitting_coefficient_α_eV_Å": "under 0.05"}, "structure": {"cell": {"a": 8.603, "b": 8.62, "c": 5.005}, "sites": [["Rb", "4a", 0.0033, 0.2036, 0], ["Be", "4a", 0.1782, 0.4111, 0.4923], ["P", "4a", 0.1851, 0.584, 0.9909], ["O", "4a", 0.0087, 0.5986, 0.9873], ["O", "4a", 0.2435, 0.2403, 0.414], ["O", "4a", 0.2396, 0.4612, 0.7871], ["O", "4a", 0.2418, 0.5359, 0.2706]], "relaxed_in": "r²SCAN", "starting_structure": "a calculated one from the Materials Project"}, "ground_state": {"method": "r²SCAN", "program": "dft", "energy_above_hull_meV_per_atom": 0, "magnetic_order": "none"}, "notes_on_the_results": {"notes": ["Without the coupling, neither edge is a threefold level that lies clear of the other bands, so no split-off energy is given.", "Spins at the valence edge: the band's two branches lie within 1 meV of each other. Near Γ they have no splitting that is linear in k, or one with a coefficient under 0.05 eV Å. The fit gives about 0.011, which is too small to be resolved here.", "Spins at the conduction edge: the band's two branches lie within 1 meV of each other. Near Γ they have no splitting that is linear in k, or one with a coefficient under 0.05 eV Å."]}, "run_times": {"this_property": ["r²SCAN+SOC single point with band energies (28 atoms, 24 k-points, with a search for the band edges over many further k-points): 84 s on 16 vCPUs (AMD EPYC)."]}}